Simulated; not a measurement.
{"formula": "MgAl2TeSe3", "space_group": "P1", "property": "band gap under pressure", "method": {"name": "r²SCAN+rVV10, from cells of slightly less and more volume with the shape and atoms relaxed, at 0 K", "program": "dft", "known_error": "In our tests of r²SCAN on nine mostly stiff crystals without moments, the gap's dE/d ln V was on average 1.0 eV from the measured one and its dE/dP 7 meV per GPa, though a soft crystal's error per GPa can be many times that."}, "notes": ["The slopes leave out spin–orbit coupling, which can change them.", "The remaining notes are on the crystal's structure and ground state.", "The gap in r²SCAN+rVV10 is typically 20 to 30% too narrow, by our tests."], "caution": "Some of these results are doubtful; see the notes after them.", "values": {"gap_slope_with_pressure_meV_per_GPa": null, "gap_slope_with_log_volume_eV": null, "least_direct_gap_slope_with_log_volume_eV": null, "hydrostatic_bulk_modulus_GPa": 37.6}, "structure": {"cell": {"a": 5.813, "b": 5.918, "c": 6.777, "alpha": 114.17, "beta": 114.57, "gamma": 91.13}, "sites": [["Mg", "1a", 0, 0, 0], ["Al", "1a", 0.2155, 0.739, 0.4786], ["Al", "1a", 0.4734, 0.5148, 0.9916], ["Te", "1a", 0.5923, 0.1392, 0.7078], ["Se", "1a", 0.1052, 0.6082, 0.7261], ["Se", "1a", 0.372, 0.4054, 0.2553], ["Se", "1a", 0.8476, 0.8663, 0.2523]], "relaxed_in": "r²SCAN+rVV10", "starting_structure": "a calculated one from the Open Quantum Materials Database"}, "ground_state": {"method": "r²SCAN+rVV10", "program": "dft", "energy_above_hull_meV_per_atom": 11, "band_gap_eV": 2.75, "band_gap_with_spin_orbit_eV": 2.72, "magnetic_order": "none"}, "notes_on_the_results": {"notes": ["With 2% less and more volume (steps of 0.02 in ln V), and the shape and atoms relaxed, the pressure changes by +0.78 and −0.72 GPa, which is a bulk modulus of 37.6 GPa. Each 1% of volume changes a by 0.36%, b by 0.38% and c by 0.24%, and the angles too.", "The r²SCAN+rVV10 gap changes by −19 meV when squeezed and by −2 meV when stretched. Those make no single slope. The squeezed side alone gives a dE/d ln V of 0.95 eV and the stretched side −0.08, and neither counts as a result.", "The least direct gap changes by −22 meV when squeezed and by +1 meV when stretched. Those make no single slope. The squeezed side alone gives a dE/d ln V of 1.09 eV and the stretched side 0.04, and neither counts as a result."]}, "run_times": {"this_property": ["r²SCAN+rVV10 relaxation in a fixed cell, 9 runs (7 atoms, 252 k-points): from 22 s (3 steps) to 39 s (5 steps) on 16 vCPUs (AMD EPYC), summing to 4.7 min.", "r²SCAN+rVV10 single point with band energies, 3 runs (7 atoms, 4×4×4 k-mesh, bands at 107 k-points): 9 to 11 s each on 16 vCPUs (AMD EPYC), summing to 31 s.", "Together these used 83 vCPU-minutes."]}}